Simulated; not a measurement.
{"formula": "Sc5TiAu6", "space_group": "Immm", "property": "orbital make-up of the electronic states", "method": {"name": "r²SCAN, with Löwdin's projections of the states", "program": "our DFT code", "known_error": "In our tests on 61 crystals, our DFT code and VASP agreed within 0.05 eV on a centre and 1 point on a share nine times in ten, but another choice of orbitals often changes a share by 10 to 60% of itself, and typically moves a centre by 0.1 eV, or by 0.3 for an early metal's d and 0.7 for a metal's p."}, "notes": ["Our DFT code projects the states on free atoms' orbitals, made orthogonal by Löwdin's method, and our own script averages over energy, so counts and shares are approximate.", "A shell's centre is the mean energy of the middle 80% of its filled states, over all its element's atoms, and its marks are the means around their 10% and 90% points. Its count includes its share of the bonds, so a formally empty shell has one too.", "Energies are from the Fermi level, and states are counted down to −12 eV, or −17 for Sc 3d and Ti 3d. A shell may have gaps between its marks, so its centre is a mean and needn't be a level. Weight in a distant band can pull a mark far out, and the centre too.", "Densities of states are of both spins, and are converged to about 5%, except beside narrow peaks and in dips. Those at the Fermi level are averaged over about 0.1 eV, so beside a steep edge they take in its tail.", "The rest of the states lies in shells that aren't named, such as most elements' outer s, or in no orbital, as between the atoms. Most metals' empty p shells aren't projected on, so their neighbours' counts and shares take in part of that weight.", "The d shell of Sc is wide enough to take in part of the neighbours' states, so its weight in the filled states and at the Fermi level can be too high.", "These states are calculated without spin–orbit coupling, which would split Au 5d.", "The remaining notes are on the crystal's structure and ground state.", "r²SCAN can give a metal moments that are too large, or that the real one lacks, and can choose the wrong order."], "caution": "The crystal's structure or ground state is in some doubt; see the notes after the results.", "values": {"filled_shells": {"Sc 3d": {"electrons_per_atom": 1.9, "centre_eV": -2.43, "lower_mark_eV": -5.9, "upper_mark_eV": -0.2}, "Ti 3d": {"electrons_per_atom": 2.9, "centre_eV": -1.08, "lower_mark_eV": -4.7, "upper_mark_eV": -0.2}, "Au 5d": {"electrons_per_atom": 9.6, "centre_eV": -5.17, "lower_mark_eV": -6.0, "upper_mark_eV": -4.0}}, "states_at_the_fermi_level_per_eV_per_atom": 0.68, "mean_states_per_eV_per_atom_in_ranges_from_the_fermi_level": {"−1.5 to 0 eV": 0.63, "−0.3 to 0 eV": 0.74, "0 to 0.3 eV": 0.64, "0 to 1.5 eV": 0.92}, "shares_at_the_fermi_level_percent": {"Sc 3d": 49, "Ti 3d": 17, "Au 5d": 7, "the rest": 27}, "states_at_the_fermi_level_per_eV_per_atom_of_its_element": {"Sc 3d": 0.8, "Ti 3d": 1.36, "Au 5d": 0.091}}, "structure": {"cell": {"a": 4.737, "b": 6.864, "c": 14.072}, "sites": [["Sc", "2a", 0, 0, 0], ["Sc", "4i", 0, 0, 0.3477], ["Sc", "4j", 0.5, 0, 0.1728], ["Ti", "2d", 0.5, 0, 0.5], ["Au", "4h", 0, 0.2761, 0.5], ["Au", "8l", 0, 0.2387, 0.1704]], "relaxed_in": "r²SCAN", "starting_structure": "a calculated one from the Alexandria database"}, "ground_state": {"method": "r²SCAN", "program": "our DFT code", "energy_above_hull_meV_per_atom": 37, "magnetic_order": "ferromagnetic", "kind_of_order_is_decided_in_this_method": false}, "notes_on_the_results": {"notes": ["Within 1.5 eV of the Fermi level the density of states, per eV and atom and averaged over about 0.1 eV, is highest (1.37) at the upper end of that range. Within 1.5 eV of the Fermi level it is lowest (0.23) at the lower end of that range.", "The remaining notes are on the crystal's structure and ground state.", "The magnetic order is undecided, since the lowest states are too close to rank with confidence."]}, "run_times": {"this_property": ["Our DFT code, r²SCAN single point with density of states (12 atoms, 8×8×8 k-mesh, 15×15×15 k-mesh for the density of states, spin-polarised): 2.5 min on 16 vCPUs (Intel Xeon)."]}}